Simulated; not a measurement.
{"formula": "RbLiTlSe2", "space_group": "C2/m", "property": "orbital make-up of the electronic states", "method": {"name": "r²SCAN+rVV10, with Löwdin's projections of the states", "program": "our DFT code", "known_error": "In our tests on 61 crystals, our DFT code and VASP agreed within 0.05 eV on a centre and 1 point on a share nine times in ten, but another choice of orbitals often changes a share by 10 to 60% of itself, and typically moves a centre by 0.1 eV, or by 0.3 for an early metal's d and 0.7 for a metal's p."}, "notes": ["Our DFT code projects the states on free atoms' orbitals, made orthogonal by Löwdin's method, and our own script averages over energy, so counts and shares are approximate.", "A shell's centre is the mean energy of the middle 80% of its filled states, over all its element's atoms, and its marks are the means around their 10% and 90% points. Its count includes its share of the bonds, so a formally empty shell has one too.", "Energies are from the Fermi level, and states are counted down to −17 eV. A shell may have gaps between its marks, so its centre is a mean and needn't be a level. Weight in a distant band can pull a mark far out, and the centre too.", "Densities of states are of both spins, and are converged to about 5%, except beside narrow peaks and in dips. Those at the Fermi level are averaged over about 0.1 eV, so beside a steep edge they take in its tail.", "The empty d shell of Rb isn't projected on, though those of Ca, Sr and Ba are. So the other atoms' figures take in part of that weight, and can read up to about a fifth higher than they would beside one of those three.", "The rest of the states lies in shells that aren't named, such as most elements' outer s, or in no orbital, as between the atoms. Most metals' empty p shells aren't projected on, so their neighbours' counts and shares take in part of that weight.", "These states are calculated without spin–orbit coupling, which would split Rb 4p, Se 4p and Tl 6p."], "values": {"filled_shells": {"Rb 4p": {"electrons_per_atom": 6.0, "centre_eV": -11.94, "lower_mark_eV": -12.0, "upper_mark_eV": -11.7}, "Tl 6s": {"electrons_per_atom": 1.5, "centre_eV": -5.95, "lower_mark_eV": -9.3, "upper_mark_eV": -1.1}, "Tl 6p": {"electrons_per_atom": 1.5, "centre_eV": null, "lower_mark_eV": null, "upper_mark_eV": -1.6}, "Se 4p": {"electrons_per_atom": 4.9, "centre_eV": -2.51, "lower_mark_eV": -4.7, "upper_mark_eV": -1.5}}, "states_at_the_fermi_level_per_eV_per_atom": 0.096, "mean_states_per_eV_per_atom_in_ranges_from_the_fermi_level": {"−1.5 to 0 eV": 0.14, "−0.3 to 0 eV": 0.099, "0 to 0.3 eV": 0.099, "0 to 1.5 eV": 0.13}, "shares_at_the_fermi_level_percent": {"Se 4p": 54, "Tl 6s": 28, "Tl 6p": 10, "the rest": 9}, "states_at_the_fermi_level_per_eV_per_atom_of_its_element": {"Tl 6s": 0.13, "Tl 6p": 0.046, "Se 4p": 0.13}}, "structure": {"cell": {"a": 13.413, "b": 5.18, "c": 9.191, "beta": 101.13}, "sites": [["Rb", "4i", 0.1617, 0, 0.1815], ["Li", "4i", 0.1664, 0, 0.558], ["Tl", "4i", 0.4431, 0, 0.2827], ["Se", "4i", 0.1063, 0, 0.8054], ["Se", "4i", 0.3583, 0, 0.5552]], "relaxed_in": "r²SCAN+rVV10", "starting_structure": "a calculated one from the Alexandria database"}, "ground_state": {"method": "r²SCAN+rVV10", "program": "our DFT code", "energy_above_hull_meV_per_atom": 81, "magnetic_order": "none"}, "notes_on_the_results": {"notes": ["Part of Tl 6p lies far down, among the s bands, which pull its lower mark down to −13.3 eV, and can pull its centre too, which comes out at −4.91 eV, so neither is given as a value.", "Within 1.5 eV of the Fermi level the density of states, per eV and atom and averaged over about 0.1 eV, is highest (0.42) at the lower end of that range. Unaveraged, it is under 0.002, as in a gap or a very light band, from about +1.25 to +1.55 eV."]}, "run_times": {"this_property": ["Our DFT code, r²SCAN+rVV10 single point with density of states (10 atoms, 256 k-points, 1,568-point k-mesh for the density of states): 2.0 min on 16 vCPUs (Intel Xeon)."]}}